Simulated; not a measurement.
{"formula": "PtBr4", "space_group": "P2/c", "property": "refractive index and optical absorption", "method": {"name": "r²SCAN+rVV10 by independent particles, moved to HSE06's gap, without excitons, local fields, phonons or spin–orbit coupling", "program": "dft", "known_error": "In our tests on 54 crystals with direct gaps over 1.2 eV, it missed the refractive index measured below the gap by 3% on average, while Abbe numbers were about a quarter too high, and absorption near the edge was often only half the measured."}, "notes": ["Local fields would lower the index and the absorption most for light polarised perpendicular to its chains. If p, d or f levels of Pt form a band edge, spin–orbit coupling mixes them, which can brighten a weak or forbidden transition, though not one that parity forbids, and can shrink the spread between polarisations.", "The onsets share the error of HSE06's gap. In our tests on nine compounds of Pd, Pt or Ir without moments, none an oxide, fluoride or chloride, HSE06 missed the measured gap by 0.3 eV on average, either way.", "Coordinates of k are in the reciprocal axes of the conventional cell."], "caution": "Some of these results are doubtful; see the notes after them.", "values": {"refractive_index_at_long_wavelengths": 2.73, "electronic_permittivity": 7.45, "refractive_index_at_589_nm": 3.76, "refractive_index_at_589_nm_by_polarisation": {"along b": 3.58, "at 36° from c": 3.62, "at 19° from a": 4.08}, "birefringence_at_long_wavelengths": 0.074, "birefringence_at_589_nm": 0.501, "abbe_number": null, "onset_of_direct_absorption_at_1_per_μm_eV": 2.0, "onset_above_band_gap_eV": 0.19, "onset_of_direct_absorption_at_10_per_μm_eV": 2.15, "direct_absorption_at_589_nm_per_μm": 7.5, "efficiency_of_an_ideal_solar_cell_0.5_μm_thick_by_direct_absorption_percent": 20.5}, "structure": {"cell": {"a": 6.198, "b": 7.338, "c": 6.339, "beta": 107.53}, "sites": [["Pt", "2e", 0, 0.1232, 0.25], ["Br", "4g", 0.2342, 0.123, 0.9938], ["Br", "4g", 0.2508, 0.3563, 0.4715]], "relaxed_in": "r²SCAN+rVV10", "starting_structure": "a calculated one, made by putting other elements into a structure from the Materials Project or the Crystallography Open Database and relaxing it with the learned potential PET-OMat"}, "ground_state": {"method": "r²SCAN+rVV10", "program": "dft", "energy_above_hull_meV_per_atom": 7, "magnetic_order": "none"}, "notes_on_the_results": {"notes": ["Every transition is moved up by 0.78 eV, which makes the least direct gap 1.93 eV, as in HSE06. The band gap in HSE06 is 1.81 eV, and without phonons nothing is absorbed between the two.", "The transition across r²SCAN+rVV10's least direct gap, at the zone-boundary point k = (0, 0.5, 0), is forbidden or nearly so: its Kane energy 2|p|²/m is under 0.01 eV. The first transition at that point whose mean Kane energy is 1 eV or more lies 1.32 eV higher.", "Some polarisation reaches 1 per μm at 1.97 eV, and at 2.07 eV all of them do, a spread of 0.10 eV. The first polarisation lies at 24° from c and the last at 42° from a, 89° apart.", "Up to 9 eV, the mean ε₂, smoothed by 0.1 eV, has peaks of 13 at 2.9 eV and 8.6 at 4.8 eV.", "Light of 589 nm lies above the direct gap, so the index there is the real part of a complex one, which we haven't tested and which can change fast with the wavelength. The mean index rises by 0.1540 from 656 to 486 nm, for an Abbe number of 18.0, which doesn't count, since the crystal absorbs at or near those wavelengths.", "Sunlight (AM1.5G) offers 19.4 mA/cm² above the band gap of 1.81 eV, of which a film 500 nm thick on a mirror, with no reflection at its front, absorbs 14.8 by direct transitions. With only the radiative loss of a perfect absorber with that gap, a film's efficiency would be 20.5%.", "The remaining notes are on the crystal's structure and ground state.", "The crystal lies 7 meV per atom above another structure of this formula, one built by analogy with a form of PtI₄, in space group Pbca.", "In our tests on compounds of Rh, Ir, Pd, Pt or Au with oxygen or a halogen, so narrow a gap in r²SCAN+rVV10 was typically 45 to 65% narrower than HSE06's, which may itself be too wide."]}, "run_times": {"this_property": ["HSE06 single point with band energies (10 atoms, 60 k-points, bands at 10 k-points): 33 s on 16 vCPUs (Intel Xeon).", "r²SCAN+rVV10 single point with independent-particle optics (10 atoms, 60 k-points, 30-point k-mesh for the optics, 106 bands, k·p interpolation between the k-points): 1.9 min on 4 vCPUs (Intel Xeon).", "r²SCAN+rVV10 single point with independent-particle optics (10 atoms, 60 k-points, 1 k-point for the optics, 26 empty bands): 41 s on 4 vCPUs (Intel Xeon).", "Together these used 19 vCPU-minutes."]}}